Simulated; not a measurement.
{"material": "amorphous SiO₂/largely crystalline HfO₂ with an oxide layer of 75% Zr and 25% Ca", "family": "dipole layers between amorphous silica and largely crystalline hafnia", "design": {"dopant": "Zr", "codopant": "Ca", "share": 25}, "added_cations_1e14_per_cm2": {"Ca": 1.81, "Zr": 5.44}, "method": "Learned potentials made this structure. NEP89 quenched the two films, and PET-MAD relaxed them, and then, with every mass set to 25 u, melted the middle of the stack at 5000 K, held it at 3200 K for 4.5 ps, cooled it to 1400 K in 9 ps and then to 100 K, and relaxed it. r²SCAN at 500 eV (PAW, Γ point, dipole correction) then relaxed it for up to 12 steps, towards 0.12 eV/Å. Atoms tagged 0 stayed where the potentials put them, and those tagged 2 moved as one body. The undoped stacks' and crystalline oxides' values were calculated beforehand in the DFT code, with the same PAW files. A threshold shift is the vacuum step of a blank, which is the same stack with a layer of HfO₂, less this stack's.", "check_against_measurements": "This method missed its check: for six elements, differences between mean shifts were 0.32 V off, where 0.25 was allowed and predicting no change gives 0.44. That supports a large change's direction, and not its size. The other quantities are unchecked. No measured shift was compared for Ca. No measured shift was compared for Zr.", "limits": "There is no silicon channel, gate metal or fixed charge, and the layer was put at the interface by hand. The potentials have no explicit long-range electrostatics. PET-MAD's energies favour large dipoles more than r²SCAN's do, so it probably exaggerates differences between layers. The slab's free faces can set its gap. The melt's height is fixed by an assumed volume for each oxide, which the added thickness mostly repeats.", "note": "This is one small glass. Its step scatters from glass to glass by 0.6 to 1.2 V, depending on the layer, so only the mean of many is a prediction. A state's shares are as the DFT code divides it among the atoms, and another division would give other shares.", "zero_of_the_shifts": "The blank only adds HfO₂ to HfO₂, which should shift nothing, yet its vacuum step lies 0.26 ± 0.05 V from that of the stack with no layer, for an unknown cause. So the zero of these shifts is unsure by about that much, and those from the blank were mostly more negative than the measured ones.", "threshold_shift_of_all_cells_V": {"mean": -0.308, "standard_error": 0.065, "cells": 126, "mean_from_the_stack_with_no_layer": -0.053}, "r2SCAN": {"vacuum_step_hafnia_less_silica_eV": -0.167, "slab_gap_eV": 3.827, "highest_filled_state_shares": {"O": 0.94, "Si": 0.0, "Hf": 0.04, "Ca": 0.01, "Zr": 0.01}, "lowest_empty_state_shares": {"O": 0.61, "Si": 0.37, "Hf": 0.0, "Ca": 0.0, "Zr": 0.02}, "threshold_shift_V": -1.624, "largest_force_left_eV_per_angstrom": 0.307, "dopants": {"Ca": {"effective_coordination_number": 5.36, "oxygen_bond_angstrom": 2.377, "share_of_its_oxygens_on_Si": 0.27, "share_of_its_oxygens_on_Hf": 0.73}, "Zr": {"effective_coordination_number": 4.96, "oxygen_bond_angstrom": 2.055, "share_of_its_oxygens_on_Si": 0.46, "share_of_its_oxygens_on_Hf": 0.57}}, "Si_O_Si_bridges": 40, "oxygens_on_one_Si": 15, "O_O_bonds": 0}, "structure_from_the_learned_potentials": {"cell_angstrom": [10.5, 10.5, 29.0], "elements": "O O Si O Si O Si O O O O Si O Si O O Si O O O O O O Si O O O O Si O O O Si Si Si O O Si O O Si O Si O O Si Si O O Si O Si Si O Si Si O O O O O O O O O O O Si O O Si Si Hf O O Hf O Hf Hf O O O O O O Hf O Hf O O O O O Hf Hf O Hf Hf O O Hf Hf O O Hf Hf Hf O O Hf O Hf O O O O O O Hf Hf O O O Hf O Hf O O O O O O O O O O O O Hf O O O Hf Hf O O O Ca O Zr Ca O Zr O Zr Zr O O O O O O Zr O O Zr", "tags": "1110001100010010101011111100111101111010010011000101000010111001101101012222221122122222112122221221112112112121112222121212112111211111211211211111111111111111111111", "positions_angstrom": [[6.377, 3.51, 10.434], [4.216, 5.243, 9.877], [0.656, 6.814, 11.255], [10.055, 2.446, 9.0], [4.059, 4.326, 6.05], [10.076, 6.903, 7.841], [2.453, 8.577, 12.612], [8.483, 2.304, 12.23], [9.13, 8.247, 5.963], [6.52, 6.773, 7.804], [8.006, 0.011, 5.895], [4.694, 9.294, 10.83], [5.602, 4.932, 5.984], [1.937, 6.441, 5.742], [1.211, 7.232, 9.79], [5.473, 0.71, 6.632], [3.076, 3.756, 16.246], [7.048, 4.171, 8.036], [7.342, 7.175, 12.5], [9.766, 10.467, 7.748], [8.828, 0.54, 10.282], [5.437, 8.205, 9.818], [4.557, 0.25, 10.044], [3.385, 1.279, 9.55], [2.211, 1.89, 13.114], [9.564, 6.554, 11.3], [3.003, 5.303, 5.204], [2.064, 6.485, 7.367], [8.997, 0.788, 11.891], [3.559, 2.33, 15.63], [1.51, 4.3, 9.289], [7.013, 5.724, 10.33], [3.913, 1.186, 6.476], [8.03, 6.91, 11.112], [7.575, 4.263, 9.586], [5.398, 9.122, 12.28], [0.909, 8.116, 12.204], [9.46, 9.825, 6.258], [9.158, 4.405, 9.917], [7.665, 1.368, 8.089], [1.809, 9.397, 5.999], [8.046, 7.948, 9.865], [6.841, 5.403, 6.981], [6.835, 9.361, 8.008], [8.346, 10.273, 12.968], [0.147, 3.608, 9.914], [6.793, 7.977, 8.863], [0.389, 10.054, 5.474], [3.007, 0.001, 5.767], [5.476, 4.853, 10.826], [3.948, 2.685, 5.758], [3.171, 4.238, 9.081], [1.074, 7.456, 8.202], [0.328, 6.162, 5.437], [9.141, 1.09, 8.764], [9.542, 6.713, 6.315], [7.805, 4.606, 13.448], [3.537, 4.511, 7.53], [3.716, 2.859, 9.754], [5.178, 5.312, 12.286], [1.3, 5.544, 11.996], [3.166, 1.264, 7.922], [1.465, 8.93, 7.562], [0.558, 3.036, 11.37], [3.127, 8.93, 11.167], [2.218, 7.992, 5.237], [0.652, 1.191, 15.702], [8.414, 3.146, 13.627], [8.254, 5.712, 6.202], [2.048, 1.052, 10.456], [6.946, 0.243, 7.138], [1.329, 1.629, 11.822], [9.932, 8.875, 23.359], [2.928, 2.378, 21.79], [8.177, 4.782, 23.786], [8.181, 0.967, 22.27], [9.926, 2.38, 21.787], [4.679, 0.967, 22.274], [8.209, 5.209, 18.35], [8.148, 1.181, 20.052], [2.929, 7.625, 21.774], [1.18, 10.019, 23.791], [9.985, 9.218, 18.044], [8.183, 10.024, 23.792], [9.93, 5.098, 21.971], [6.431, 8.876, 23.363], [6.429, 10.352, 21.981], [1.182, 6.213, 22.254], [7.746, 2.186, 14.779], [4.5, 3.831, 19.663], [4.677, 10.023, 23.796], [10.198, 1.249, 18.111], [9.935, 7.626, 21.771], [2.931, 3.631, 23.372], [6.43, 3.634, 23.367], [8.178, 2.338, 23.743], [2.989, 2.436, 19.701], [9.928, 3.632, 23.369], [9.932, 10.352, 21.975], [5.473, 1.632, 17.912], [4.66, 10.391, 17.529], [7.951, 6.261, 14.716], [4.682, 2.336, 23.747], [1.136, 3.742, 19.941], [6.435, 8.032, 19.561], [1.18, 0.966, 22.269], [9.91, 2.587, 19.674], [1.146, 6.448, 20.143], [1.18, 7.577, 23.729], [9.938, 7.837, 19.6], [1.18, 4.776, 23.787], [1.114, 5.104, 18.51], [6.452, 4.094, 18.182], [4.401, 8.879, 19.011], [6.43, 5.099, 21.966], [8.183, 7.583, 23.725], [6.425, 2.378, 21.787], [2.932, 5.096, 21.973], [2.959, 7.648, 19.701], [8.181, 6.216, 22.252], [8.275, 3.779, 19.846], [4.682, 4.78, 23.788], [8.206, 6.519, 20.05], [2.93, 8.874, 23.362], [10.002, 6.377, 18.177], [8.365, 10.455, 18.308], [1.176, 2.333, 23.744], [4.75, 6.58, 20.136], [2.864, 6.244, 18.225], [8.082, 5.118, 16.28], [6.432, 7.629, 21.773], [1.429, 8.935, 19.533], [1.152, 1.167, 20.122], [6.488, 6.629, 18.15], [6.568, 9.561, 18.048], [7.909, 2.038, 17.641], [4.684, 7.582, 23.725], [2.654, 9.96, 16.588], [6.392, 2.507, 19.535], [2.93, 10.35, 21.978], [2.41, 3.59, 17.738], [4.728, 1.344, 20.273], [4.681, 6.215, 22.252], [1.278, 10.442, 18.214], [5.979, 6.731, 14.814], [2.075, 9.694, 13.704], [8.232, 9.003, 19.841], [10.183, 8.914, 14.034], [8.159, 8.333, 14.937], [5.253, 7.164, 13.129], [6.078, 2.942, 16.218], [10.004, 3.822, 17.822], [4.846, 5.341, 18.359], [1.978, 4.537, 15.32], [2.378, 0.782, 14.969], [7.32, 10.131, 14.841], [10.095, 6.385, 14.316], [0.097, 0.615, 12.196], [3.018, 0.946, 18.404], [5.495, 10.411, 15.609], [3.26, 7.384, 13.31], [9.929, 3.357, 14.302], [9.427, 2.229, 16.357], [8.665, 0.17, 16.149], [4.436, 4.608, 16.454], [0.719, 4.897, 13.847]]}, "structure_after_r2SCAN": {"cell_angstrom": [10.5, 10.5, 29.0], "elements": "O O Si O Si O Si O O O O Si O Si O O Si O O O O O O Si O O O O Si O O O Si Si Si O O Si O O Si O Si O O Si Si O O Si O Si Si O Si Si O O O O O O O O O O O Si O O Si Si Hf O O Hf O Hf Hf O O O O O O Hf O Hf O O O O O Hf Hf O Hf Hf O O Hf Hf O O Hf Hf Hf O O Hf O Hf O O O O O O Hf Hf O O O Hf O Hf O O O O O O O O O O O O Hf O O O Hf Hf O O O Ca O Zr Ca O Zr O Zr Zr O O O O O O Zr O O Zr", "tags": "1110001100010010101011111100111101111010010011000101000010111001101101012222221122122222112122221221112112112121112222121212112111211111211211211111111111111111111111", "positions_angstrom": [[6.445, 3.557, 10.462], [4.271, 5.221, 9.898], [0.716, 6.992, 11.241], [10.055, 2.446, 9.0], [4.059, 4.326, 6.05], [10.076, 6.903, 7.841], [2.528, 8.613, 12.615], [8.782, 2.566, 11.965], [9.13, 8.247, 5.963], [6.52, 6.773, 7.804], [8.006, 0.011, 5.895], [4.724, 9.308, 10.808], [5.602, 4.932, 5.984], [1.937, 6.441, 5.742], [1.24, 7.384, 9.771], [5.473, 0.71, 6.632], [3.714, 4.08, 15.884], [7.048, 4.171, 8.036], [7.411, 7.351, 12.396], [9.766, 10.467, 7.748], [8.896, 0.526, 10.264], [5.474, 8.194, 9.835], [4.586, 0.254, 10.018], [3.393, 1.264, 9.537], [2.526, 1.879, 12.877], [9.647, 6.642, 11.271], [3.003, 5.303, 5.204], [2.064, 6.485, 7.367], [9.088, 0.954, 11.826], [4.104, 2.698, 15.166], [1.535, 4.354, 9.186], [7.073, 5.768, 10.309], [3.913, 1.186, 6.476], [8.116, 6.968, 11.045], [7.629, 4.298, 9.579], [5.406, 9.185, 12.266], [0.972, 8.243, 12.236], [9.46, 9.825, 6.258], [9.224, 4.475, 9.835], [7.665, 1.368, 8.089], [1.809, 9.397, 5.999], [8.109, 7.963, 9.774], [6.841, 5.403, 6.981], [6.835, 9.361, 8.008], [8.163, 10.624, 12.824], [0.202, 3.638, 9.847], [6.793, 7.977, 8.863], [0.389, 10.054, 5.474], [3.007, 0.001, 5.767], [5.545, 4.896, 10.858], [3.948, 2.685, 5.758], [3.2, 4.243, 9.09], [1.074, 7.456, 8.202], [0.328, 6.162, 5.437], [9.141, 1.09, 8.764], [9.542, 6.713, 6.315], [8.294, 4.924, 13.131], [3.537, 4.511, 7.53], [3.698, 2.847, 9.762], [5.306, 5.419, 12.312], [1.451, 5.693, 11.83], [3.166, 1.264, 7.922], [1.465, 8.93, 7.562], [0.774, 3.087, 11.244], [3.187, 8.876, 11.138], [2.218, 7.992, 5.237], [1.44, 1.38, 15.615], [8.914, 3.467, 13.32], [8.254, 5.712, 6.202], [2.042, 0.96, 10.372], [6.946, 0.243, 7.138], [1.438, 1.656, 11.739], [10.604, 9.293, 22.879], [3.6, 2.796, 21.31], [8.849, 5.2, 23.305], [8.853, 1.386, 21.79], [10.598, 2.798, 21.307], [5.351, 1.386, 21.793], [8.864, 5.566, 17.912], [8.767, 1.562, 19.595], [3.601, 8.044, 21.294], [1.852, 10.438, 23.311], [10.663, 9.533, 17.45], [8.855, 10.442, 23.311], [10.602, 5.516, 21.491], [7.103, 9.295, 22.883], [7.101, 10.77, 21.501], [1.854, 6.631, 21.773], [8.338, 2.532, 14.515], [5.163, 4.238, 19.268], [5.349, 10.441, 23.316], [10.768, 1.583, 17.763], [10.607, 8.044, 21.291], [3.603, 4.049, 22.892], [7.102, 4.052, 22.887], [8.85, 2.756, 23.262], [3.662, 2.848, 19.24], [10.6, 4.05, 22.889], [10.604, 10.77, 21.495], [6.143, 2.031, 17.443], [5.274, 10.784, 17.168], [8.324, 6.601, 14.416], [5.354, 2.754, 23.267], [1.778, 4.186, 19.493], [7.1, 8.39, 19.101], [1.852, 1.385, 21.789], [10.595, 3.002, 19.232], [1.81, 6.865, 19.641], [1.852, 7.995, 23.249], [10.623, 8.205, 19.103], [1.852, 5.194, 23.307], [1.793, 5.493, 18.019], [7.1, 4.486, 17.813], [5.166, 9.294, 18.652], [7.102, 5.517, 21.485], [8.855, 8.002, 23.244], [7.097, 2.797, 21.306], [3.604, 5.514, 21.493], [3.618, 8.082, 19.223], [8.853, 6.635, 21.771], [8.967, 4.172, 19.39], [5.354, 5.198, 23.307], [8.89, 6.916, 19.574], [3.602, 9.292, 22.881], [10.666, 6.755, 17.664], [9.024, 10.836, 17.855], [1.848, 2.751, 23.264], [5.412, 6.984, 19.66], [3.532, 6.665, 17.759], [8.539, 5.347, 15.88], [7.104, 8.047, 21.292], [2.068, 9.34, 19.054], [1.855, 1.596, 19.642], [7.148, 7.009, 17.698], [7.271, 9.962, 17.316], [8.561, 2.407, 17.186], [5.356, 8.001, 23.244], [3.306, 10.114, 16.326], [7.049, 2.876, 19.087], [3.602, 10.769, 21.498], [3.139, 3.939, 17.411], [5.382, 1.705, 19.774], [5.353, 6.633, 21.772], [1.933, 10.889, 17.752], [6.345, 7.083, 14.749], [2.354, 9.785, 13.69], [8.892, 9.386, 19.309], [10.815, 9.137, 15.046], [8.596, 8.591, 14.815], [5.348, 7.297, 13.159], [6.768, 3.425, 15.822], [10.688, 4.179, 17.34], [5.489, 5.716, 17.938], [2.507, 4.92, 15.184], [3.113, 0.956, 14.674], [7.7, 10.357, 14.753], [10.509, 6.708, 14.354], [0.163, 0.758, 12.232], [3.662, 1.39, 17.882], [5.74, 10.758, 15.163], [3.289, 7.374, 13.343], [10.464, 3.662, 13.966], [10.084, 2.534, 15.941], [9.384, 0.474, 15.679], [5.064, 4.947, 16.039], [1.179, 5.321, 13.782]]}, "run_times": ["melt and quench of 2 cells with the learned potential PET-MAD, 64 runs (166 atoms): 1,982 to 6,646 s each on 4 vCPUs (AMD EPYC, Intel Xeon).", "r²SCAN relaxation, 126 runs (166 atoms): 110 to 870 s each on 16 vCPUs (AMD EPYC, Intel Xeon).", "HSE06 single point, 4 runs (166 atoms): 451 to 991 s each on 16 vCPUs (AMD EPYC, Intel Xeon)."]}